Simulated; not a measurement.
{"material": "amorphous Sn₇₁Zn₂₂Ga₇ oxide", "nominal_atomic_percent": {"Ga": 2.55, "O": 63.57, "Sn": 25.87, "Zn": 8.01}, "how_its_cells_were_made": "The learned potential PET-MAD-S 1.6 cooled 6 melts of about 99 atoms (starting temperature 3400 to 3600 K) at 75 to 80 K/ps, with its pressure corrected to DFT's, to 45% of their starting temperature, and then to 300 K in a few ps. VASP, in r²SCAN+rVV10 without spin, then relaxed each glass's atoms and volume at 0 K. Springs kept the hot anions from pairing. So fast a quench leaves more disorder than a real glass has, and the composition may really crystallise or unmix.", "cell": "Number 3 of 6. One cell's values scatter about the glass's.", "atoms_in_the_cell": {"Ga": 4, "O": 64, "Sn": 25, "Zn": 8}, "structure": {"method": "A learned potential's quench, last relaxed in r²SCAN+rVV10 by our DFT code.", "cubic_cell_side_angstrom": 10.906, "positions_angstrom": {"Ga": [[7.34, 9.33, 7.25], [7.22, 7.54, 10.0], [8.61, 10.67, 0.34], [3.85, 6.76, 10.42]], "O": [[7.09, 9.6, 0.22], [3.0, 2.62, 3.08], [10.72, 2.39, 9.74], [5.5, 3.43, 1.49], [7.44, 4.8, 3.36], [5.9, 7.1, 4.66], [4.17, 4.93, 10.62], [9.93, 6.1, 8.69], [9.62, 4.25, 6.73], [6.65, 10.5, 8.52], [1.29, 5.18, 10.43], [1.49, 4.3, 7.96], [7.17, 2.38, 5.18], [3.68, 2.32, 6.0], [5.36, 7.9, 10.14], [8.68, 6.82, 6.45], [5.13, 1.17, 9.78], [2.38, 1.87, 8.32], [1.72, 10.07, 0.56], [4.63, 4.76, 7.61], [9.24, 9.58, 6.69], [2.36, 7.93, 3.26], [6.25, 6.89, 1.87], [3.86, 10.61, 5.85], [0.67, 10.45, 7.5], [5.76, 8.19, 7.12], [5.07, 4.15, 4.35], [4.69, 9.86, 0.99], [2.75, 7.53, 0.76], [9.28, 0.75, 4.85], [5.43, 1.17, 3.71], [0.59, 6.31, 4.09], [9.93, 10.34, 9.89], [7.06, 4.81, 6.28], [8.6, 1.43, 7.69], [1.47, 1.28, 4.95], [9.82, 9.9, 1.48], [3.75, 10.0, 8.65], [3.48, 5.54, 2.44], [8.14, 1.41, 10.61], [0.44, 8.1, 9.29], [5.7, 2.0, 7.4], [6.65, 10.09, 5.62], [8.52, 7.2, 0.33], [9.99, 3.44, 4.21], [2.57, 2.44, 0.32], [7.76, 1.71, 2.65], [1.24, 4.38, 2.0], [4.76, 9.14, 3.38], [0.25, 9.18, 4.55], [7.7, 9.69, 3.07], [8.79, 7.0, 3.41], [8.95, 4.23, 1.14], [1.53, 4.11, 5.17], [10.85, 1.92, 6.78], [0.14, 1.82, 2.22], [3.04, 6.86, 8.77], [0.64, 7.1, 6.82], [7.5, 3.57, 9.09], [6.86, 6.01, 9.03], [2.58, 10.9, 2.86], [8.17, 8.38, 8.68], [3.38, 7.64, 5.85], [0.08, 7.53, 1.57]], "Sn": [[1.05, 3.05, 3.5], [7.34, 0.4, 4.2], [6.97, 1.56, 8.94], [5.24, 9.99, 9.96], [10.38, 0.81, 8.52], [1.15, 6.21, 8.72], [4.96, 8.87, 5.4], [3.05, 9.23, 1.93], [9.07, 2.54, 5.87], [3.57, 3.81, 1.44], [10.89, 10.79, 5.66], [1.56, 7.72, 5.1], [9.92, 8.03, 7.76], [8.14, 5.95, 1.77], [0.13, 8.95, 0.15], [1.61, 3.33, 9.75], [1.77, 2.8, 6.6], [1.58, 6.34, 2.18], [7.62, 6.21, 4.88], [8.29, 5.25, 7.88], [6.32, 3.03, 3.2], [3.51, 1.01, 4.29], [4.05, 0.8, 7.75], [5.4, 3.6, 6.22], [6.25, 8.89, 2.0]], "Zn": [[9.35, 2.75, 2.38], [10.7, 5.14, 5.36], [5.6, 4.56, 9.37], [4.45, 6.74, 7.43], [1.58, 0.94, 1.35], [5.0, 6.04, 3.36], [9.8, 8.63, 2.99], [8.99, 3.22, 10.46]]}}, "density": {"method": "The volume that VASP's r²SCAN+rVV10 gave after the learned potential's quench.", "known_error": "It was 4% from the measured density (root mean square) in 45 oxide glasses and dense films.", "g_per_cm3": 6.14}, "thermal_conductivity": {"method": "Calculated by the harmonic theory of Allen and Feldman, in r²SCAN+rVV10 without spin, by our plane-wave PAW DFT code. That relaxed the cell's atoms again at its volume, to 0.003 eV/Å, and found its force constants by perturbation theory, at 500 eV and Γ. They were interpolated to 4×4×4 wavevectors, with the long-ranged forces of the Born charges. A mode's diffusivity sums its couplings to the others by the heat flux, and we gave that sum's delta function a Gaussian's standard deviation of 1 meV, which is four spacings of the lower half of the modes. The modes have Bose–Einstein statistics, and the structure is frozen at every temperature. Anharmonicity, the long free paths of sound waves, any electrons' heat and a film's interfaces are left out.", "known_error": "It usually reads low, and it failed its check on films. For about 55 bulk oxide glasses at room temperature, it gave a median 0.8 of the measured value, and 0.65 to 1.1 for eight in ten. About a quarter of those were measured as diffusivities, which we multiplied by our own heat capacities. For 19 oxide and nitride films the median was 0.8 too, but that range was 0.5 to 1.6, and it predicted the changes between one laboratory's films no better than assuming none. In–Zn and In–Ga–Zn oxides read 0.45 to 0.75, and no oxide of Hf or Zr could be checked. Other temperatures are nearly unchecked, and the cold values can be much lower still, as Si₃N₄'s was at 100 K.", "at_300_k_w_per_m_k": 0.732, "along_x_y_and_z_at_300_k_w_per_m_k": [0.721, 0.735, 0.739], "by_temperature_w_per_m_k": {"100 K": 0.41, "150 K": 0.539, "200 K": 0.627, "250 K": 0.688, "300 K": 0.732, "400 K": 0.786, "500 K": 0.815, "600 K": 0.833}}, "dielectric_response": {"method": "Perturbation theory in r²SCAN+rVV10 by our DFT code, on a shifted 2×2×2 mesh, with the ions' part from the harmonic modes at Γ. One soft mode can dominate that part in a cell.", "known_error": "These weren't themselves checked against measurements. In 356 oxide cells both constants were a median 2% above those of a method in VASP, whose static constant erred by about 25% against measured oxides. That one was 1.6 to 1.8 times too high for five of nine films with much La or Zr, and only 0.4 to 0.6 of the four highest measured constants, those of Nb₂O₅, SrTa₂O₆, LaLuO₃ and a bismuth borate.", "electronic_dielectric_constant": 4.09, "static_dielectric_constant": 13.7, "mean_born_charges_e": {"Ga": 3.04, "O": -2.02, "Sn": 3.98, "Zn": 2.23}}, "run_times": ["r²SCAN+rVV10 relaxation, perturbation theory with a field and Allen–Feldman sums in our DFT code (101 atoms): 663 s on 16 vCPUs (AMD EPYC)."]}